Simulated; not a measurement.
{"formula": "HfGeSe3", "space_group": "Pnma", "property": "spin–orbit splittings at the band edges", "method": {"name": "r²SCAN with spin–orbit coupling", "program": "dft", "known_error": "In our tests on 11 semiconductors with no atom heavier than tellurium, r²SCAN's split-off energies were typically 5% under the measured ones (in Carrier and Wei, arXiv:cond-mat/0403409), while its gaps are usually too narrow, and its spin splittings have had only one test against measurement (Sakano et al., arXiv:1205.3005)."}, "notes": ["The bands, and so the gap, were made self-consistent with spin–orbit coupling, with no atom moved.", "The crystal has an inversion, which with time reversal keeps every level twofold, so no band's spins are split.", "Coordinates of k are in the reciprocal axes of the conventional cell."], "caution": "The crystal's structure or ground state is in some doubt; see the notes after the results.", "structure": {"cell": {"a": 9.714, "b": 3.744, "c": 14.292}, "sites": [["Hf", "4c", 0.1556, 0.25, 0.0486], ["Ge", "4c", 0.0695, 0.25, 0.6546], ["Se", "4c", 0.0158, 0.25, 0.8875], ["Se", "4c", 0.1714, 0.25, 0.4872], ["Se", "4c", 0.2746, 0.25, 0.2151]], "relaxed_in": "r²SCAN+rVV10", "starting_structure": "a calculated one from the Alexandria database"}, "values": {"r²SCAN_gap_without_the_coupling_eV": 0.99, "r²SCAN_gap_with_the_coupling_eV": 0.96, "valence_top_at": "near k = (0.21, 0, 0)", "conduction_bottom_at": "Γ", "valence_spin_splitting_meV": 0, "valence_spin_splitting_coefficient_α_eV_Å": 0, "conduction_spin_splitting_meV": 0, "conduction_spin_splitting_coefficient_α_eV_Å": 0}, "ground_state": {"method": "r²SCAN+rVV10", "program": "dft", "energy_above_hull_meV_per_atom": 14, "magnetic_order": "none"}, "notes_on_the_results": {"notes": ["Without the coupling, neither edge is a threefold level that lies clear of the other bands, so no split-off energy is given.", "The remaining notes are on the crystal's structure and ground state.", "At its size, the gap in r²SCAN+rVV10 is typically 20 to 40% too narrow, by our tests, and can be under half the real one."]}, "run_times": {"this_property": ["r²SCAN single point, 2 runs (20 atoms): 20 s (20 k-points) and 60 s (72 k-points) on 4 vCPUs.", "r²SCAN single point with band energies, 2 runs (20 atoms, 20 k-points): 21 s (bands at 11 k-points) and 4.2 min (bands at 42 k-points) on 4 vCPUs (AMD EPYC).", "r²SCAN+SOC single point with band energies (20 atoms, 20 k-points, with a search for the band edges over many further k-points): 35 s on 16 vCPUs (AMD EPYC).", "Together these used 33 vCPU-minutes."]}}